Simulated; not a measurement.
{"formula": "Ni3VO4(AsO4)", "space_group": "C2/m", "property": "band gap", "method": {"name": "HSE06, without phonons or spin–orbit coupling", "program": "dft", "known_error": "In our tests on 44 magnetic insulators of 3d metals, HSE06 missed the measured gap, mostly an edge of absorption, by 0.7 eV on average, and was usually too wide."}, "notes": ["Whether the gap is direct is judged in the zone of the magnetic cell, which is twice as large as the crystal's primitive cell and folds its bands.", "Excitations within a partly filled d shell can absorb light far below this gap.", "The remaining notes are on the crystal's structure and ground state.", "r²SCAN+U can choose the wrong magnetic order, or give one to a crystal that really has none."], "values": {"band_gap_eV": 3.94, "gap_type": "indirect", "least_direct_gap_eV": 3.98, "sizes_of_the_largest_moments_within_atomic_spheres_μB": {"Ni": 1.71}}, "structure": {"cell": {"a": 11.34, "b": 5.923, "c": 8.205, "beta": 89.98}, "sites": [["Ni", "2a", 0, 0, 0], ["Ni", "2d", 0, 0.5, 0.5], ["Ni", "8j", 0.1319, 0.2493, 0.7473], ["V", "4i", 0.377, 0, 0.8823], ["As", "4i", 0.1251, 0, 0.383], ["O", "4i", 0.0036, 0, 0.2509], ["O", "4i", 0.247, 0, 0.2647], ["O", "4i", 0.2493, 0, 0.771], ["O", "4i", 0.4987, 0, 0.2536], ["O", "8j", 0.1181, 0.2659, 0.9977], ["O", "8j", 0.1212, 0.2363, 0.4981]], "relaxed_in": "r²SCAN+U (U = 2.4 eV on Ni and 1 eV on V)", "starting_structure": "a calculated one from the Materials Project"}, "ground_state": {"method": "r²SCAN+U", "program": "dft", "energy_above_hull_meV_per_atom": 0, "band_gap_eV": 2.88, "magnetic_order": "antiferromagnetic"}, "run_times": {"this_property": ["HSE06 single point with band energies (52 atoms, 12 k-points, bands at 4 k-points, spin-polarised): 1.9 min on 32 vCPUs (AMD EPYC)."]}}